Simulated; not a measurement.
{"series": "Guests making the same hops into vacancies of amorphous Ti₃₅Al₁₅N₅₀, in which only the guest changes", "guest": "Si", "host": "amorphous Ti₃₅Al₁₅N₅₀", "what": "One Si atom on a site of Ti, hopping into a vacancy of that site's element beside it. A real glass needn't diffuse by vacancies, which can close up, above all when it's warm.", "method": "Plane-wave PAW DFT in our DFT code, in neutral cells at the host's own lattice, with a Gaussian smearing of 0.1 eV and no vibrational terms. r²SCAN relaxed the atoms to about 0.025 eV/Å, and ran climbing-image elastic bands to 0.06, at the one k-point (¼, ¼, ¼) and without the program's default test that a top has only one unstable direction. Its energies are single points with a search for lower electronic states, on a shifted 2×2×2 mesh, with a smooth cutoff centred on 510 eV, and are extrapolated to no smearing. PBEsol and RPBE have the same structures, scaled to the host's volume in that functional, with no relaxation or search of their own, so a very low barrier can come out negative. They start from r²SCAN's state, or for a foreign guest from V to Ni afresh, with a moment on it.", "search": "The learned potential PET-MAD-S 1.6 tried 24 random vacancies, each with up to three of its nearest like atoms. 23 stayed open at both ends of a hop with a barrier, and each took its easiest such hop. r²SCAN ran 12 of them for the host's own atom, and these are among those that it confirmed. So they aren't a fair sample of all its sites, and probably favour that atom over a guest. A guest starts from that atom's band. The potential also relaxed three bowed paths for it, and r²SCAN ran the lowest that went another way, if that was about as low. Other neighbours' hops, and the vacancy's way back round the guest, weren't tried.", "definitions": "The substitution energy is that of exchanging a host atom for the guest, with both elements as reservoirs. It and the binding count from any lower state to which the host relaxed once its atom was put back (host_settled_by_eV). A vacancy's formation energy is against its own element too. The binding is positive where the guest makes the vacancy cheaper to form. The barrier is the path's top over its start. The activation over the host's own atom is the guest's barrier, less that atom's on the same hop and less the binding. An element's reference is its crystal, relaxed in each functional: diamond-type Si; hexagonal close-packed Ti. A rate is (kT/h) exp(−barrier/kT), with that prefactor assumed, for a guest that is already at the start. It ignores the hop back, and so is no rate of diffusion. Neighbours lie within 0.45 Å of the sum of the two covalent radii. Charges and volumes are Bader's, and are null where the program warned of unstable basins at or beside the guest, and for Be, whose charges proved erratic. Moments are Hirshfeld's, and in a host that is otherwise no magnet a small one on the cell alone may be an artefact. atoms_near lists those within 3.6 Å of the guest, by their x, y and z from it in Å. band is at the one k-point, and gives each image's distance of the guest from its start in Å, and its energy in eV. Of the other bands, an unfinished one was usually stopped as too high, so its top is no saddle, and one to no well ends under 0.05 eV below its top. band's_warnings are the program's own codes. estimated_change_at_a_relaxed_volume_eV comes from the pressures and the bulk modulus, and isn't included in any value.", "lab_check": "This sort of host hasn't been checked. In metallic glasses, changes between guests in the main method's mean activation over the host's own atom missed those in measured activation energies of diffusion by 105% of their size.", "known_errors": "Sites differ, and one guest's barriers in one host scatter by a median 60% of their mean. A missed path leaves a barrier too high. Twice as many bowed paths from another seed moved 48 barriers by a mean of 0.000 eV (0.0% of their mean size). Going from the one k-point to the mesh moved 1309 barriers of voids and vacancies by a mean of 0.05 eV (5% of their mean size), and a 3×3×3 mesh then moved 16 voids' barriers by a mean of 0.02 eV (1% of their mean size). VASP's r²SCAN, on the same structures, differed from 23 barriers by a mean of 0.005 eV (0.5% of their mean size). The test of a top's order left 13 voids' barriers unchanged, 12 of them in metallic glasses. Three more, in trial cells of nitrides, gave no comparison, as the repeat found a lower start. No larger cell was tried.", "the_host": {"cells": "3 periodic cells with no surface, chosen from four or five for a low energy and no strong Bragg peak, though so small a cell can be partly ordered or demixed. Learned potentials quenched them from the melt (NEP89, under 1 GPa, at about 400 K/ps; PET-MAD-S 1.6 at about 200 K/ps), with springs to keep hot anions from pairing. The learned PET-MAD-S 1.6 annealed each briefly and kept whichever of 430 or more local disturbances, swaps of unlike atoms among them, lowered it, and r²SCAN relaxed it to about zero stress. Such a glass can still settle further, and a deposited film can be more porous, less pure or crystalline.", "atoms_in_a_cell": {"Al": 18, "N": 60, "Ti": 42}, "in_r²SCAN_without_spin": {"density_g_cm3": 4.16, "one_cell's_rough_bulk_modulus_GPa": 170, "states_at_the_Fermi_level_per_eV_and_atom": 0.29, "mean_Bader_charges_e": {"Al": 2.34, "N": -1.94, "Ti": 1.77}}}, "over_the_hops": {"on_Ti_sites": {"substitution_energy_eV": {"count": 4, "mean": {"r²SCAN": 2.42, "PBEsol": 2.25, "RPBE": 2.28}, "r²SCAN's_range": [2.08, 2.77], "r²SCAN's_standard_error": 0.14, "methods'_agreement_beyond_0.05_eV": {"on_each_member's_sign": {"agree": 4, "disagree": 0}, "on_each_pair's_order": {"agree": 5, "disagree": 0, "too_close_to_tell": 1}}}, "activation_over_the_host's_own_atom_eV": {"count": 2, "mean": {"r²SCAN": 0.16, "PBEsol": 0.02, "RPBE": 0.09}, "r²SCAN's_range": [0.01, 0.3], "r²SCAN's_standard_error": 0.14, "methods'_agreement_beyond_0.05_eV": {"on_each_member's_sign": {"agree": 1, "disagree": 1}, "on_each_pair's_order": {"agree": 1, "disagree": 0}}}}}, "hops": [{"hop": 1, "cell": 1, "between_sites_of": "Ti", "substitution_energy_eV": {"r²SCAN": 2.43, "PBEsol": 2.33, "RPBE": 2.31}, "activation_over_the_host's_own_atom_eV": {"r²SCAN": 0.3, "PBEsol": 0.1, "RPBE": 0.14}, "barrier_of_the_host's_own_atom_eV": {"r²SCAN": 0.31, "PBEsol": 0.4, "RPBE": 0.37}, "vacancy's_formation_energy_with_no_guest_eV": {"r²SCAN": 3.22, "RPBE": 2.9}, "in_r²SCAN": {"with_no_vacancy": {"distance_from_the_site_Å": 0.3, "neighbours": {"N": {"count": 4, "shortest_Å": 1.73, "mean_Å": 1.76}, "Ti": {"count": 5, "shortest_Å": 2.71, "mean_Å": 2.83}}, "charge_e": 3.12, "volume_Å³": 3.6, "moment_μB": 0.0, "cell's_moment_μB": 1.0}, "at_the_start": {"neighbours": {"N": {"count": 4, "shortest_Å": 1.73, "mean_Å": 1.77}, "Ti": {"count": 4, "shortest_Å": 2.71, "mean_Å": 2.75}}, "charge_e": 3.12, "volume_Å³": 3.8, "moment_μB": 0.0}, "at_the_top": {"neighbours": {"N": {"count": 3, "shortest_Å": 1.68, "mean_Å": 1.71}, "Ti": {"count": 4, "shortest_Å": 2.67, "mean_Å": 2.84}}, "charge_e": 2.97, "volume_Å³": 5.0, "moment_μB": 0.0, "atoms_near": "N 0.27 1.58 0.52; N -0.27 -1.05 -1.31; N -0.02 -1.03 1.43; N 2.58 -0.15 0.18; Ti -0.80 -2.53 0.27; Ti 0.05 0.60 2.79; Ti 2.17 1.62 1.00; N -2.61 0.71 -1.01; Ti 2.02 -1.21 1.77; Al 0.21 -0.64 -3.16; Al -2.16 -1.30 -2.14; N -2.68 -2.17 0.04; N 2.12 0.64 2.72; N -1.59 1.71 2.64"}, "moving_most_across_the_top": "the guest", "at_the_end": {"neighbours": {"N": {"count": 4, "shortest_Å": 1.68, "mean_Å": 1.74}, "Ti": {"count": 2, "shortest_Å": 2.73, "mean_Å": 2.74}}, "charge_e": 3.16, "volume_Å³": 3.4, "moment_μB": 0.0, "cell's_moment_μB": 1.5}, "jump_Å": 3.11, "neighbours_left_behind": 7, "other_atoms_that_moved_over_1_Å": ["N 1.2"], "band": [[0.0, 0.0], [0.5, 0.7], [1.2, -0.52], [1.5, -1.18], [1.7, -1.37], [1.6, -1.2], [1.7, -1.26], [1.9, -1.1], [2.3, -0.93], [2.8, -2.21], [3.1, -2.69]], "moved_with_spin": false, "rise_in_the_cell's_pressure_from_start_to_top_GPa": 0.19, "estimated_change_at_a_relaxed_volume_eV": {"barrier": 0.01}}}, {"hop": 2, "cell": 1, "between_sites_of": "Ti", "no_binding": "Beside the vacancy the guest led to an arrangement that is lower for the host's own atom too, and that gain would count as binding.", "doubts": ["Some of these results are doubtful; see the notes after them."], "substitution_energy_eV": {"r²SCAN": 2.77, "PBEsol": 2.52, "RPBE": 2.65}, "barrier_of_the_host's_own_atom_eV": {"r²SCAN": 0.92, "PBEsol": 0.98, "RPBE": 0.81}, "in_r²SCAN": {"with_no_vacancy": {"distance_from_the_site_Å": 0.5, "neighbours": {"Al": {"count": 2, "shortest_Å": 2.45, "mean_Å": 2.51}, "N": {"count": 3, "shortest_Å": 1.79, "mean_Å": 1.81}, "Ti": {"count": 2, "shortest_Å": 2.79, "mean_Å": 2.89}}, "charge_e": null, "moment_μB": 0.0, "cell's_moment_μB": 0.9}, "at_the_start": {"neighbours": {"Al": {"count": 1, "shortest_Å": 2.56, "mean_Å": 2.56}, "N": {"count": 3, "shortest_Å": 1.76, "mean_Å": 1.8}, "Ti": {"count": 2, "shortest_Å": 2.76, "mean_Å": 2.95}}, "charge_e": 1.84, "volume_Å³": 11.4, "moment_μB": 0.0, "cell's_moment_μB": 0.5, "atoms_near": "N 1.37 -0.04 1.11; N -1.06 1.29 0.62; N 0.05 0.55 -1.76; Al -1.09 -2.26 -0.49; Ti -0.49 2.46 -1.17; Ti -1.41 0.71 2.71; Al 2.98 -0.88 0.66; Al -2.87 1.37 0.12; Ti -0.29 -0.98 -3.14; N 1.80 2.77 0.81; N -0.68 -0.98 3.25; Ti 1.98 1.56 2.46; Ti -0.29 3.24 1.46; Al 2.93 2.01 -0.51"}, "at_the_top": {"neighbours": {"N": {"count": 1, "shortest_Å": 1.72, "mean_Å": 1.72}, "Ti": {"count": 4, "shortest_Å": 2.63, "mean_Å": 2.89}}, "charge_e": 0.66, "volume_Å³": 17.5, "moment_μB": 0.0, "cell's_moment_μB": 0.5, "atoms_near": "N -1.11 0.99 -0.86; N 0.53 -1.36 -1.98; Ti 0.45 -2.58 -0.24; Ti -1.48 -0.77 -2.05; N 1.45 2.04 -1.19; Al 1.88 -0.56 1.97; N 0.42 0.29 2.88; Al -2.18 -1.80 1.04; N 1.82 -2.19 1.05; Al 1.90 2.31 0.76; Ti -0.15 2.19 -2.25; Ti -1.55 2.74 0.14; N -2.19 1.83 1.89; N 3.07 0.85 1.38; Ti -1.38 0.68 3.24"}, "moving_most_across_the_top": "the guest", "at_the_end": {"neighbours": {"N": {"count": 4, "shortest_Å": 1.71, "mean_Å": 1.77}, "Ti": {"count": 3, "shortest_Å": 2.75, "mean_Å": 2.77}}, "charge_e": 3.1, "volume_Å³": 3.7, "moment_μB": 0.0, "cell's_moment_μB": 0.2}, "jump_Å": 2.64, "neighbours_left_behind": 5, "other_atoms_that_moved_over_1_Å": ["N 1.4", "Ti 1.3", "N 1.1"], "band": [[0.0, 0.0], [0.2, 0.51], [0.9, 1.32], [1.7, 1.52], [2.5, 0.66], [2.4, 0.64], [2.6, 0.27], [3.2, -0.2], [2.8, 0.16], [2.6, -0.45], [2.6, 0.03]], "band's_warnings": ["neb_end_point"], "other_bands'_tops_eV": ["1.78"], "moved_with_spin": false, "rise_in_the_cell's_pressure_from_start_to_top_GPa": 1.19, "estimated_change_at_a_relaxed_volume_eV": {"barrier": 0.02}}, "notes_on_the_results": {"doubts": ["Between its ends the band dips 0.5 eV below both, so the barrier isn't that of leaving the lowest state on the way.", "At the start, a host atom lies over 1 Å from its place in the hop of the host's own atom."]}}, {"hop": 3, "cell": 2, "between_sites_of": "Ti", "substitution_energy_eV": {"r²SCAN": 2.08, "PBEsol": 2.02, "RPBE": 1.9}, "activation_over_the_host's_own_atom_eV": {"r²SCAN": 0.01, "PBEsol": -0.06, "RPBE": 0.05}, "barrier_of_the_host's_own_atom_eV": {"r²SCAN": 0.62, "PBEsol": 0.72, "RPBE": 0.52}, "vacancy's_formation_energy_with_no_guest_eV": {"r²SCAN": 2.84, "PBEsol": 3.07, "RPBE": 2.36}, "in_r²SCAN": {"with_no_vacancy": {"distance_from_the_site_Å": 0.3, "neighbours": {"N": {"count": 4, "shortest_Å": 1.75, "mean_Å": 1.87}, "Ti": {"count": 7, "shortest_Å": 2.48, "mean_Å": 2.77}}, "charge_e": 2.28, "volume_Å³": 6.7, "moment_μB": 0.0, "cell's_moment_μB": 1.2}, "at_the_start": {"neighbours": {"N": {"count": 3, "shortest_Å": 1.72, "mean_Å": 1.79}, "Ti": {"count": 5, "shortest_Å": 2.54, "mean_Å": 2.7}}, "charge_e": 2.13, "volume_Å³": 7.4, "moment_μB": 0.0, "cell's_moment_μB": 1.2, "atoms_near": "N 0.69 1.36 -0.79; N 0.53 -1.68 -0.23; N -1.59 -0.36 -0.91; N -1.45 1.78 0.91; Ti -0.75 0.52 2.38; Ti -1.65 -1.83 0.70; Ti -0.81 1.02 -2.34; Ti -0.35 -1.92 -1.91; N 1.14 1.41 2.20; Ti 0.20 2.87 0.77; N -2.24 -0.54 1.89; Al 2.69 0.98 1.17; N 0.25 -0.51 -3.17; Ti -3.21 0.74 0.63; N 0.04 -1.33 3.26; Al 1.02 2.99 -1.69"}, "at_the_top": {"neighbours": {"N": {"count": 2, "shortest_Å": 1.7, "mean_Å": 1.72}, "Ti": {"count": 5, "shortest_Å": 2.55, "mean_Å": 2.8}}, "charge_e": 1.92, "volume_Å³": 9.0, "moment_μB": 0.0, "cell's_moment_μB": 0.4, "atoms_near": "N 0.21 1.43 -0.90; N 0.04 -1.71 -0.31; N -2.16 -0.33 -1.02; Ti -1.01 0.53 2.28; N -1.79 1.78 0.93; N 2.73 0.07 -0.32; Ti -2.05 -1.80 0.53; Ti -1.28 1.03 -2.28; N 0.89 1.42 2.26; Ti -0.87 -1.88 -1.99; Al 2.47 0.83 1.36; Ti -0.18 2.92 0.72; N -2.52 -0.57 1.82; N -0.18 -0.45 -3.17; N -0.28 -1.30 3.29; Al 0.59 3.04 -1.76"}, "moving_most_across_the_top": "the guest", "at_the_end": {"neighbours": {"N": {"count": 4, "shortest_Å": 1.72, "mean_Å": 1.75}, "Ti": {"count": 3, "shortest_Å": 2.84, "mean_Å": 2.96}}, "charge_e": 3.16, "volume_Å³": 3.5, "moment_μB": 0.0, "cell's_moment_μB": 0.3}, "jump_Å": 2.65, "neighbours_left_behind": 6, "other_atoms_that_moved_over_1_Å": ["N 1.1"], "band": [[0.0, 0.0], [0.0, 0.05], [0.0, 0.37], [0.4, 0.82], [1.0, -0.44], [0.9, -0.67], [1.2, -0.71], [1.5, -1.5], [1.8, -1.19], [2.5, -1.81], [2.6, -2.21]], "moved_with_spin": false, "rise_in_the_cell's_pressure_from_start_to_top_GPa": 0.1, "estimated_change_at_a_relaxed_volume_eV": {"barrier": 0.0}}}, {"hop": 4, "cell": 3, "between_sites_of": "Ti", "no_binding": "The guest's places with and without the vacancy are 1.4 Å apart, so the difference between two sites might count as binding.", "substitution_energy_eV": {"r²SCAN": 2.42, "PBEsol": 2.15, "RPBE": 2.28}, "barrier_of_the_host's_own_atom_eV": {"r²SCAN": 0.59, "PBEsol": 0.45, "RPBE": 0.56}, "vacancy's_formation_energy_with_no_guest_eV": {"r²SCAN": 2.75, "PBEsol": 3.31, "RPBE": 2.3}, "in_r²SCAN": {"with_no_vacancy": {"distance_from_the_site_Å": 0.1, "neighbours": {"Al": {"count": 2, "shortest_Å": 2.61, "mean_Å": 2.66}, "N": {"count": 5, "shortest_Å": 1.77, "mean_Å": 1.88}, "Ti": {"count": 2, "shortest_Å": 2.84, "mean_Å": 2.9}}, "charge_e": 3.11, "volume_Å³": 3.5, "moment_μB": 0.0, "cell's_moment_μB": 0.6}, "at_the_start": {"neighbours": {"Al": {"count": 1, "shortest_Å": 2.61, "mean_Å": 2.61}, "N": {"count": 4, "shortest_Å": 1.71, "mean_Å": 1.76}, "Ti": {"count": 1, "shortest_Å": 2.86, "mean_Å": 2.86}}, "charge_e": 3.15, "volume_Å³": 3.6, "moment_μB": 0.0, "cell's_moment_μB": 2.0, "atoms_near": "N -0.70 -1.28 -0.88; N 1.66 0.58 -0.15; N -0.72 1.49 -0.63; N 0.23 -0.19 1.77; Al 1.53 1.28 1.68; Ti 1.26 2.44 -0.78; Al -2.57 -1.17 -1.07; Ti -0.30 -1.12 -2.95; Al -1.89 2.58 0.36; N -1.97 1.70 2.05; Al -1.10 -0.75 3.04; Ti 1.51 -1.62 2.62; N -3.43 -0.08 0.18; N 1.20 3.02 1.13; N 1.57 -2.41 -1.99; Ti 3.33 0.32 -1.05; Ti -1.16 2.23 -2.47; N -0.06 -3.52 0.50; Ti 0.06 -3.26 -1.48"}, "at_the_top": {"neighbours": {"Al": {"count": 1, "shortest_Å": 2.6, "mean_Å": 2.6}, "N": {"count": 3, "shortest_Å": 1.68, "mean_Å": 1.7}, "Ti": {"count": 1, "shortest_Å": 2.77, "mean_Å": 2.77}}, "charge_e": 3.0, "volume_Å³": 4.4, "moment_μB": 0.0, "cell's_moment_μB": 0.2, "atoms_near": "N -1.19 -0.57 -1.04; N 1.02 1.31 -0.38; N -0.38 0.49 1.62; N 1.85 -1.28 0.81; Al 0.76 2.06 1.39; Ti 0.83 -0.91 2.48; N 0.95 -1.67 -2.27; N -0.81 -2.88 0.13; N -1.44 2.53 -1.15; Ti 2.65 1.10 -1.41; Ti -0.59 -2.61 -1.85; Al -3.03 -0.33 -1.12; Ti -0.94 -0.39 -3.14; Al -1.81 -0.02 2.76; Ti 0.87 -3.09 0.84; Ti 0.43 3.11 -1.11"}, "moving_most_across_the_top": "the guest", "at_the_end": {"neighbours": {"Al": {"count": 1, "shortest_Å": 2.61, "mean_Å": 2.61}, "N": {"count": 4, "shortest_Å": 1.72, "mean_Å": 1.77}, "Ti": {"count": 3, "shortest_Å": 2.66, "mean_Å": 2.97}}, "charge_e": 3.13, "volume_Å³": 3.5, "moment_μB": 0.0, "cell's_moment_μB": 1.1}, "jump_Å": 1.36, "neighbours_left_behind": 2, "other_atoms_that_moved_over_1_Å": [], "band": [[0.0, 0.0], [0.0, 0.01], [0.0, 0.02], [0.1, 0.09], [0.3, 0.6], [0.7, 1.43], [1.1, 1.65], [1.4, 1.48]], "moved_with_spin": false, "rise_in_the_cell's_pressure_from_start_to_top_GPa": 0.16, "estimated_change_at_a_relaxed_volume_eV": {"barrier": 0.0}}}], "run_times": ["r²SCAN relaxations and elastic bands in our DFT code, for a hop into a vacancy, 4 runs (119 atoms): 36 to 44 s each on one H200.", "searches for lower electronic states, and single points in r²SCAN, PBEsol and RPBE, in our DFT code, 6 runs (119 to 120 atoms): 34 to 154 s each on one H200.", "a search for paths on the learned potential PET-MAD-S 1.6, 4 runs (119 atoms): 692 to 819 s each on 4 vCPUs (AMD EPYC).", "r²SCAN relaxations and elastic bands in our DFT code, for a hop into a vacancy, 4 runs (119 atoms): 32 to 210 s each on one H100.", "searches for lower electronic states, and single points in r²SCAN, PBEsol and RPBE, in our DFT code, 9 runs (119 to 120 atoms): 41 to 244 s each on one H100.", "r²SCAN relaxations in our DFT code, of a guest on the host's site, 4 runs (120 atoms): 139 to 178 s each on 8 vCPUs (AMD EPYC, Intel Xeon).", "r²SCAN relaxation of an element's crystal in our DFT code, 2 runs (2 atoms): 6 to 12 s each on 8 vCPUs (AMD EPYC).", "PBEsol relaxation of an element's crystal in our DFT code, 2 runs (2 atoms): 5 to 8 s each on 8 vCPUs (AMD EPYC).", "RPBE relaxation of an element's crystal in our DFT code, 2 runs (2 atoms): 6 to 8 s each on 8 vCPUs (AMD EPYC)."]}